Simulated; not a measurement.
{"material": "amorphous B₆₆Zr₂₂Si₁₂ oxynitride with 17% N", "family": "silicate glasses and oxynitrides", "design": {"base": "B", "second": "Si", "second_percent": 12, "third": "Zr", "third_percent": 22, "fourth": null, "fourth_percent": 0, "nitrogen": 17}, "nominal_atomic_percent": {"B": 25.99, "N": 10.3, "O": 50.31, "Si": 4.73, "Zr": 8.66}, "method": "One cell of this glass, which learned potentials quenched from the melt and DFT then relaxed. One cell's values scatter about the glass's. Springs kept the hot anions from pairing. So fast a quench leaves more disorder than a real glass has, and the composition may really crystallise or unmix. VASP then calculated the cells in r²SCAN+rVV10 at one k-point, without spin. A cell counts as relaxed if no force is over 0.15 eV/Å. A learned potential proposes how the ions follow a strain or a field, and directions in which it slides are pinned. That can leave one cell's modulus a fifth too high. The moduli are Voigt's averages, an upper bound. Neighbours are counted within 1.32 times the cation's usual distance to its three nearest anions, and their means are over the cations. The mean bond length averages each kind of bond's median. The formation energy is from the elements' crystals and molecules, whose runs had their own cutoff and k-meshes, with no correction. The electrons' responses are plain r²SCAN's. The spectrum is of independent electrons on a finer mesh, with the empty bands raised by HSE06's shift. Tauc's line is fitted where α is 30,000 to 200,000 per cm, and no gap is given where it ends well below the cells' lowest transitions. The index is at 633 nm, from ε∞ in a finite field, with that spectrum's dispersion.", "check_against_measurements": {"summary": "Against measurements on dense films and bulk glasses of oxides and oxynitrides, this method's mean error, and its root-mean-square error in a change, were: density 1% low and 5% (45 cases); Young's modulus 18% low and 21% (29 cases); index 1% high and 3% (34 cases); dielectric constant κ 3% low and 37% (76 cases); Tauc gap 13% low and 23% (31 cases, and 1 with no value). Over amorphous materials of all sorts, they were 1% high and 2% for 50 bond lengths, and 1% high and 13% for 53 coordination numbers. No formation energy or thermal conductivity was compared.", "properties": {"density": {"bar": "met", "least_change_taken_as_resolved": "12%"}, "Young's modulus": {"bar": "missed, with an error in a change of 21% (23% among films), against a bar of 11% and 64% for predicting no change", "least_change_taken_as_resolved": "26%"}, "refractive index": {"bar": "missed, with an error in a change of 4.1% among films, against a bar of 3.5% and 19% for predicting no change", "least_change_taken_as_resolved": "7%"}, "dielectric constant κ": {"bar": "missed, with an error in a change of 37% (45% among films), against a bar of 15% and 90% for predicting no change", "least_change_taken_as_resolved": "57%"}, "Tauc gap": {"bar": "missed, with an error in a change of 23%, against a bar of 9% and 39% for predicting no change", "least_change_taken_as_resolved": "26%"}, "mean bond length": {"bar": "missed, with an error in a change of 2.7% among films, against a bar of 2% and 22% for predicting no change", "least_change_taken_as_resolved": "4%"}, "mean coordination number": {"bar": "missed, with an error in a change of 13% (15% among films), against a bar of 10% and 69% for predicting no change", "least_change_taken_as_resolved": "17%"}}}, "caution": "Some of these results are doubtful; see the notes after them.", "atoms_in_the_cell": {"B": 26, "N": 10, "O": 50, "Si": 4, "Zr": 9}, "density_g_per_cm3": 3.007, "youngs_modulus_gpa": 62.514, "mean_coordination": 3.744, "mean_bond_length_angstrom": 1.682, "formation_energy_ev_per_atom": -2.509, "static_dielectric_constant": 7.066, "refractive_index": 1.768, "tauc_gap_ev": 4.83, "bulk_modulus_gpa": 42.865, "shear_modulus_gpa": 24.868, "electronic_dielectric_constant": 3.046, "hse06_gap_between_levels_at_gamma_ev": 4.092, "failures": [], "structure_from_the_learned_potential": {"cubic_cell_side_angstrom": 10.56, "positions_angstrom": {"B": [[1.438, 9.665, 5.952], [1.471, 5.502, 6.452], [3.195, 6.764, 5.153], [1.791, 0.613, 9.36], [8.737, 2.717, 10.552], [6.118, 9.754, 9.275], [3.334, 0.833, 6.303], [9.947, 4.342, 7.133], [8.347, 9.864, 8.255], [9.47, 1.854, 4.301], [0.066, 5.187, 4.6], [2.089, 1.964, 0.827], [4.298, 3.241, 6.005], [8.045, 9.838, 0.141], [8.159, 3.62, 3.231], [4.164, 0.42, 8.433], [0.417, 6.474, 0.805], [0.911, 8.706, 1.492], [9.9, 0.653, 9.681], [1.646, 4.91, 2.504], [8.465, 4.863, 0.931], [2.636, 10.04, 0.824], [7.612, 1.581, 5.955], [6.129, 4.136, 4.599], [6.274, 2.747, 0.743], [10.214, 8.761, 7.15]], "N": [[0.277, 4.813, 6.035], [7.025, 7.674, 2.683], [8.191, 4.734, 2.335], [7.292, 2.516, 10.46], [2.169, 0.675, 0.203], [4.765, 3.691, 4.748], [5.188, 3.078, 1.41], [6.936, 9.704, 8.104], [6.637, 9.627, 0.021], [8.857, 10.222, 9.574]], "O": [[5.657, 5.613, 2.569], [2.297, 2.063, 2.182], [6.637, 10.132, 2.881], [4.216, 6.779, 6.112], [9.216, 4.01, 0.17], [6.921, 0.584, 5.295], [10.499, 3.778, 8.226], [4.716, 3.88, 7.183], [8.659, 9.607, 1.348], [2.086, 5.341, 7.659], [7.031, 3.31, 3.957], [0.861, 9.131, 4.825], [4.684, 0.974, 3.827], [3.0, 5.513, 9.927], [8.855, 1.943, 5.517], [1.83, 3.039, 0.015], [9.213, 2.756, 3.293], [4.424, 0.172, 6.925], [9.05, 9.221, 3.861], [5.387, 4.657, 9.546], [0.152, 6.367, 10.064], [9.239, 9.738, 7.223], [0.487, 0.58, 8.967], [2.987, 4.631, 2.331], [0.992, 9.151, 7.127], [4.719, 9.765, 9.061], [1.934, 8.84, 0.606], [1.944, 6.392, 5.502], [1.004, 4.735, 3.687], [9.544, 5.96, 4.324], [2.739, 0.532, 8.406], [5.195, 7.29, 8.324], [3.771, 9.99, 1.572], [5.256, 9.113, 4.827], [7.724, 5.97, 0.503], [0.656, 9.76, 2.313], [6.934, 7.627, 5.96], [8.606, 4.683, 7.092], [3.61, 7.067, 3.901], [2.347, 0.093, 5.745], [3.385, 2.192, 6.075], [9.819, 7.475, 7.037], [0.202, 7.551, 1.619], [4.835, 1.581, 8.917], [10.415, 0.92, 4.065], [7.106, 2.171, 7.061], [9.694, 1.777, 10.449], [0.957, 5.304, 1.356], [4.751, 7.127, 0.701], [6.627, 5.329, 5.084]], "Si": [[7.139, 6.083, 2.066], [10.534, 9.913, 3.754], [5.833, 10.545, 4.28], [7.946, 9.113, 2.713]], "Zr": [[1.101, 4.615, 9.609], [3.977, 2.638, 3.02], [4.147, 5.678, 8.193], [5.486, 8.738, 7.008], [5.311, 8.821, 1.359], [8.534, 6.357, 6.021], [6.085, 2.938, 8.559], [5.594, 6.971, 4.361], [4.381, 5.158, 0.805]]}}, "structure_relaxed_by_dft": {"cubic_cell_side_angstrom": 10.596, "positions_angstrom": {"B": [[1.457, 9.733, 5.957], [1.488, 5.437, 6.48], [3.189, 6.763, 5.187], [1.782, 0.613, 9.389], [8.753, 2.721, 0.001], [6.135, 9.822, 9.298], [3.359, 0.868, 6.298], [9.987, 4.338, 7.149], [8.38, 9.887, 8.29], [9.502, 1.857, 4.315], [0.082, 5.157, 4.632], [2.11, 1.951, 0.816], [4.32, 3.292, 6.023], [8.06, 9.87, 0.14], [8.19, 3.654, 3.268], [4.164, 0.44, 8.451], [0.404, 6.466, 0.816], [0.904, 8.718, 1.479], [9.921, 0.648, 9.715], [1.654, 4.904, 2.516], [8.483, 4.878, 0.965], [2.632, 10.058, 0.811], [7.63, 1.593, 5.972], [6.148, 4.17, 4.621], [6.297, 2.753, 0.75], [10.268, 8.782, 7.156]], "N": [[0.303, 4.75, 6.056], [7.057, 7.701, 2.725], [8.21, 4.766, 2.37], [7.309, 2.527, 10.494], [2.165, 0.659, 0.2], [4.784, 3.731, 4.763], [5.2, 3.109, 1.399], [6.965, 9.752, 8.131], [6.647, 9.69, 0.014], [8.877, 10.254, 9.614]], "O": [[5.671, 5.636, 2.609], [2.333, 2.065, 2.172], [6.693, 10.18, 2.897], [4.21, 6.816, 6.151], [9.226, 4.012, 0.213], [6.931, 0.595, 5.318], [10.501, 3.821, 8.286], [4.746, 3.932, 7.203], [8.672, 9.607, 1.349], [2.102, 5.297, 7.698], [7.061, 3.342, 3.996], [0.904, 9.194, 4.817], [4.724, 0.989, 3.82], [3.01, 5.573, 9.984], [8.883, 1.926, 5.531], [1.856, 3.028, 10.585], [9.243, 2.78, 3.323], [4.425, 0.181, 6.927], [9.1, 9.259, 3.875], [5.384, 4.695, 9.577], [0.13, 6.344, 10.109], [9.282, 9.745, 7.264], [0.476, 0.577, 9.002], [3.002, 4.652, 2.331], [1.007, 9.199, 7.124], [4.734, 9.831, 9.076], [1.929, 8.855, 0.593], [1.954, 6.343, 5.535], [1.024, 4.717, 3.706], [9.592, 5.935, 4.368], [2.739, 0.549, 8.44], [5.192, 7.348, 8.367], [3.772, 9.991, 1.557], [5.291, 9.149, 4.821], [7.724, 5.986, 0.526], [0.645, 9.778, 2.299], [6.932, 7.659, 6.0], [8.643, 4.7, 7.079], [3.611, 7.076, 3.934], [2.338, 0.154, 5.769], [3.423, 2.228, 6.105], [9.888, 7.489, 7.015], [0.205, 7.556, 1.617], [4.846, 1.609, 8.918], [10.444, 0.922, 4.058], [7.118, 2.19, 7.075], [9.71, 1.782, 10.475], [0.95, 5.301, 1.377], [4.841, 7.162, 0.724], [6.65, 5.369, 5.107]], "Si": [[7.155, 6.113, 2.097], [10.587, 9.952, 3.75], [5.864, 10.587, 4.287], [7.987, 9.134, 2.735]], "Zr": [[1.13, 4.614, 9.644], [4.003, 2.662, 3.021], [4.151, 5.728, 8.232], [5.508, 8.787, 7.042], [5.356, 8.879, 1.381], [8.552, 6.384, 6.039], [6.105, 2.966, 8.576], [5.593, 7.005, 4.395], [4.406, 5.203, 0.812]]}}, "notes_on_the_results": {"known_limit": "Over the 6 cells of amorphous B₆₆Zr₂₂Si₁₂ oxynitride with 17% N, 8 of the 159 B atoms have only two neighbours. The learned potential's fast quench often leaves such atoms, so boron's coordination here, and the properties that depend on it, needn't be a real glass's."}, "run_times": ["melt and quench on the learned potential PET-MAD-S 1.6 (with VASP's single points, to correct its pressure), 6 runs (99 to 104 atoms): 7,046 to 7,620 s each on 4 vCPUs (AMD EPYC).", "r²SCAN+rVV10 relaxation in VASP, 6 runs (99 to 104 atoms): 336 to 772 s each on 16 vCPUs (AMD EPYC, Intel Xeon).", "r²SCAN response to a field in VASP, 4 runs (99 to 104 atoms): 966 to 1,431 s each on 16 vCPUs (AMD EPYC, Intel Xeon).", "r²SCAN+rVV10 force constants in VASP, 4 runs (99 to 104 atoms): 399 to 1,065 s each on 16 vCPUs (AMD EPYC, Intel Xeon).", "r²SCAN+rVV10 elastic constants in VASP, 6 runs (99 to 104 atoms): 737 to 1,252 s each on 16 vCPUs (AMD EPYC, Intel Xeon).", "HSE06 levels in VASP, 4 runs (99 to 104 atoms): 103 to 183 s each on 16 vCPUs (AMD EPYC, Intel Xeon).", "r²SCAN optical spectrum in VASP, 4 runs (99 to 104 atoms): 404 to 675 s each on 16 vCPUs (AMD EPYC, Intel Xeon)."]}